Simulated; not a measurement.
{"formula": "C30H22Cl6N6Pd", "space_group": "P-1", "property": "Bader charges", "method": {"name": "r²SCAN+rVV10, with Bader's analysis of the density", "program": "our DFT code", "known_error": "In our tests on over 100 crystals, our DFT code's and VASP's mean charges of an element differed by 0.01 e in the median, and by about 0.3 e at most, in perchlorates, where our DFT code's match a calculation with all the electrons."}, "notes": ["Sites are numbered by element in the order of the structure's list, and are given only where an element's atoms differ by 0.05 e or more.", "A Bader charge is not an oxidation state: in a salt it's usually smaller, and in an alloy it also counts how the atoms share the space.", "Our own script averages the atoms' charges, and gives any maximum of the density on a bond between two like atoms of a non-metal or metalloid to those atoms."], "caution": "The crystal's structure or ground state is in some doubt; see the notes after the results.", "values": {"mean_charges_e": {"Pd": 0.85, "C": 0.2, "N": -1.26, "H": 0.09, "Cl": -0.19}, "charges_of_unlike_sites_e": {"C1": 0.5, "C2": -0.05, "C3": -0.06, "C4": 0.4, "C5": 0.48, "C6": -0.05, "C7": 0.4, "C8": 0.0, "C9": -0.06, "C10": -0.03, "C11": -0.03, "C12": 0.55, "C13": -0.03, "C14": 0.35, "C15": 0.57, "N1": -1.25, "N2": -1.24, "N3": -1.3, "H1": 0.09, "H2": 0.07, "H3": 0.08, "H4": 0.08, "H5": 0.08, "H6": 0.08, "H7": 0.08, "H8": 0.09, "H9": 0.06, "H10": 0.08, "H11": 0.21}, "mean_basin_volumes_Å3": {"Pd": 20.1, "C": 10.4, "N": 13.1, "H": 6.2, "Cl": 29.9}}, "structure": {"cell": {"a": 9.086, "b": 9.36, "c": 9.585, "alpha": 78.89, "beta": 84.58, "gamma": 66.21}, "sites": [["Pd", "1a", 0, 0, 0], ["C", "2i", 0.0455, 0.8817, 0.7186], ["C", "2i", 0.0582, 0.3233, 0.6481], ["C", "2i", 0.0681, 0.5746, 0.281], ["C", "2i", 0.0926, 0.6652, 0.1508], ["C", "2i", 0.1058, 0.1728, 0.735], ["C", "2i", 0.1299, 0.7452, 0.6559], ["C", "2i", 0.1565, 0.6873, 0.8935], ["C", "2i", 0.1792, 0.6038, 0.0319], ["C", "2i", 0.2024, 0.6233, 0.7653], ["C", "2i", 0.2509, 0.3188, 0.0139], ["C", "2i", 0.2872, 0.4339, 0.0583], ["C", "2i", 0.3501, 0.1606, 0.0546], ["C", "2i", 0.4248, 0.3843, 0.1381], ["C", "2i", 0.4525, 0.839, 0.3616], ["C", "2i", 0.4822, 0.7766, 0.8288], ["N", "2i", 0.015, 0.1786, 0.8539], ["N", "2i", 0.0619, 0.8487, 0.8596], ["N", "2i", 0.4817, 0.112, 0.1325], ["H", "2i", 0.025, -0.0001, 0.3337], ["H", "2i", 0.114, 0.3518, 0.5484], ["H", "2i", 0.1303, 0.448, 0.3108], ["H", "2i", 0.1343, 0.7392, 0.5441], ["H", "2i", 0.1446, 0.3515, 0.9524], ["H", "2i", 0.201, 0.063, 0.7159], ["H", "2i", 0.2749, 0.501, 0.7579], ["H", "2i", 0.3223, 0.0688, 0.0239], ["H", "2i", 0.3758, 0.8168, 0.7651], ["H", "2i", 0.458, 0.4692, 0.1754], ["H", "2i", 0.466, 0.1173, 0.7058], ["Cl", "2i", 0.3178, 0.9977, 0.4452], ["Cl", "2i", 0.346, 0.7849, 0.2494], ["Cl", "2i", 0.4391, 0.3264, 0.511]], "relaxed_in": "r²SCAN+rVV10", "starting_structure": "a measured one from the Crystallography Open Database"}, "ground_state": {"method": "r²SCAN+rVV10", "program": "our DFT code", "energy_above_hull_meV_per_atom": 374, "magnetic_order": "none"}, "notes_on_the_results": {"notes": ["The remaining notes are on the crystal's structure and ground state.", "In our tests on crystals of molecules, so narrow a gap in r²SCAN+rVV10 was typically 25 to 40% narrower than HSE06's."]}, "run_times": {"this_property": ["Our DFT code, r²SCAN+rVV10 single point with Bader charges (65 atoms, 60 k-points): 39 s on 16 vCPUs (AMD EPYC)."]}}